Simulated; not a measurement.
{"formula": "Te", "space_group": "P3_121", "property": "point defect", "of": {"defect": "interstitial Cu"}, "method": {"name": "r²SCAN+rVV10 supercell at one k-point, searched from several starting structures in PBEsol, corrected for its size, and set against HSE06's band edges, with the energies of the states that are stable or nearly so from a larger supercell of 117 atoms", "program": "VASP 6.6.1, with our DFT code for the band edges and the permittivity, and pydefect 0.10.1 for the correction", "known_error": "This sort of defect wasn't checked systematically, but donors' levels deeper than 0.1 eV were 0.4 eV from measured ones on average, and anion vacancies' 0.6 eV; formation energies were 0.5 eV off for Schottky and Frenkel pairs, nearly all in halides, and a like calculation of neutral oxygen vacancies was 0.8 eV off; those tests had no larger supercell."}, "notes": ["Where Cu has a partly filled d or f shell, its levels are less sure, since r²SCAN misplaces such a shell.", "Only the nearest neighbours are listed, so longer bonds may be left out.", "The remaining notes are on the crystal's structure and ground state.", "The ground state's two gaps alone don't show whether spin–orbit coupling has inverted the bands.", "With spin–orbit coupling a gap in r²SCAN+rVV10 is usually too narrow, unless the bands are inverted, so it needn't be nearer the real one than the gap without."], "caution": "Some of these results are doubtful; see the notes after them.", "structure": {"cell": {"a": 4.466, "c": 5.949}, "sites": [["Te", "3a", 0.2649, 0, "1/3"]], "relaxed_in": "r²SCAN+rVV10", "starting_structure": "a measured one from the Crystallography Open Database"}, "values": {"host_band_gap_eV": 0.6, "stable_charges": [1, 0], "transition_levels": [{"charges": "+1/0", "above_valence_band_eV": 0.6, "below_conduction_band_eV": 0.0, "kind": "shallow donor"}], "formation_energy_with_fermi_level_at_valence_band_top_eV": {"+1": 0.55, "0": 1.16}, "formation_energy_with_fermi_level_in_mid_gap_eV": 0.85, "growth_for_these_energies": {"favours_the_defect": "most", "chemical_potentials_from_elements_at_0_K_eV": {"Cu": -0.14}, "in_equilibrium_with": ["solid CuTe from the Materials Project"]}}, "ground_state": {"method": "r²SCAN+rVV10", "program": "our DFT code", "energy_above_hull_meV_per_atom": 0, "magnetic_order": "none"}, "notes_on_the_results": {"notes": ["Charges from +3 to −1 were calculated, in a supercell of 54 atoms whose images lie 13.4 Å apart. There, at one mean-value k-point, away from Γ, VASP relaxed six defect structures with PBEsol, and then, with r²SCAN+rVV10, the best at each charge that the defect held. A relaxation stops, often at its first step in the second functional, once it is predicted to gain under 4 meV more in the first or 8 meV in the second, and that gain is counted. One that runs out of steps may have up to 50 meV left. The size correction (after Kumagai and Oba) uses a static permittivity of 38 to 54 by axis. Across a direct gap of only 0.34 eV that permittivity may be too large, and so the correction too small.", "Aligned by the mean electrostatic potential, HSE06's valence-band top lies 0.18 eV below r²SCAN+rVV10's, and its conduction-band bottom 0.15 eV above r²SCAN+rVV10's, whose gap is 0.28 eV with the supercell's settings. These values leave out spin–orbit coupling, which narrows the ground state's gap by 0.18 eV. Unless it is said below, a deep level stays put while those edges move, so its depth changes by that edge's shift.", "With r²SCAN+rVV10, VASP also relaxed the states that are stable or nearly so in a larger supercell, of 117 atoms whose images lie 17.2 Å apart, and corrected them likewise. That changed their energies by 0.00 eV at +1. The results include those changes, while the structures and any other state's energy are the first cell's. Counting from the valence-band top, the first cell alone gave (+1/0) shallow, under 0.01 eV from the conduction-band bottom by a hydrogen-like model.", "The level (+1/0) is shallow: no deeper state of its electron was found by a search that began in PBEsol, and a hydrogen-like model with a calculated band mass of 0.11 free-electron masses binds it by under 0.01 eV.", "At a charge of +1, it has 6 Te at 2.58 to 2.83 Å.", "From its element at 0 K, whatever else that would form, it costs 0.14 eV less.", "With the Fermi level at the valence-band top, the formation energy is 2.08 eV at a charge of −1. By these runs that charge is never stable, and in a larger cell the defect may not keep it.", "The remaining notes are on the crystal's structure and ground state.", "Learned potentials relaxed some other structures of this formula and put them higher, and DFT didn't calculate them, so one may still be lower.", "In r²SCAN+rVV10, a gap as narrow as this crystal's is often half the real one, or less."]}, "run_times": {"this_property": ["Our DFT code, r²SCAN single point, 2 runs (3 atoms): 4 s (100 k-points) and 4 s (525 k-points) on 4 vCPUs.", "Our DFT code, r²SCAN single point with band energies, 5 runs (3 atoms): from 6 s (288 k-points, bands at 14 k-points) to 12 s (288 k-points, bands at 132 k-points) on 4 vCPUs, summing to 43 s.", "Our DFT code, HSE06 single point with band energies (3 atoms, 144 k-points, bands at 3 k-points): 27 s on 16 vCPUs (AMD EPYC).", "Our DFT code, r²SCAN DFPT Γ-point phonons, permittivity and Born charges with their ground state (3 atoms, 525 k-points, 972-point k-mesh for the density and further k-points of its own for the field's response): 2.9 min on 4 vCPUs (Intel Xeon Platinum 8259CL).", "pydefect, finite-size charge corrections, 7 runs: 2 to 3 s each on 4 vCPUs (AMD EPYC), summing to 16 s.", "Its runs, timed or not, include those on the perfect crystal, and any on an element, but not those behind its hull of competing phases."]}}